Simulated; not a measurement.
{"property": "formation energy and charge levels of a defect in a 2D semiconductor or insulator", "host": "monolayer WSe₂ (2H)", "formula": "WSe2", "defect": "H on a site of Se", "symbol": "H_Se", "series": ["Atoms on a site of Se, in monolayer WSe₂, with what is put in changing", "Monolayers with H on the site of an anion, with the host changing", "H_Se in monolayer WSe₂, with the biaxial strain changing"], "method": "Plane-wave PAW DFT in our DFT code, on a free-standing monolayer that repeats only in its plane, with no symmetry and no vibrations. r²SCAN+rVV10 made 76 rough relaxations in a cell of 48 sites at one k-point, from different sites, remade bonds, random moves and net spins, and from the lowest neutral shapes among 120 relaxations in the learned potential PET-MAD and in another. r²SCAN+rVV10 relaxed the lowest few at each charge in the main cell of 108 sites at Γ, and HSE06, which has no dispersion here, relaxed the lowest few of those, and each charge's shape at the next. r²SCAN+rVV10 also tried HSE06's lowest. rev-vdW-DF2 relaxed only r²SCAN+rVV10's lowest, or failing that HSE06's. Each of these three functionals has its own lattice, which is held. Forces were brought under 0.025 eV/Å. The charges from −2 to +2 were tried. The screened hybrid is a single point on HSE06's structure. It is r²SCAN with a share of exact exchange that follows the sheet's calculated screening, from 6% at short range to 100% at long range. Spin–orbit coupling is only in the values that name it, which are single points with any moment along the normal. Each listed charge's lowest state in the main cell was tested by our DFT code's search for lower electronic states. A charged cell is corrected to a lone defect by our own form of the dielectric-slab correction (after Komsa and others, Phys. Rev. X 4, 031044), with r²SCAN+rVV10's static polarisabilities and the far atoms' potentials.", "lab_check_and_known_error": "This kind missed its lab check for levels, sites and ionisation energies, and passed it for the type of doping. The levels were measured by tunnelling in Mo and W dichalcogenides on substrates, while these sheets are free, and are themselves uncertain by 0.1 to 0.35 eV. With spin–orbit shifts added, HSE06's one-electron levels missed 21 measured depths by 0.30 eV on average (14% of the gap, against a mark of 10%), mostly by being shallower, and ordered 87% of clearly different pairs rightly. Its charge transition levels missed 12 by 0.29 eV (15%), the screened hybrid's by 0.27 (14%), and both ordered only 55% rightly. HSE06 had the measured type of doping in 24 of 26 cases, and the site, shape or spin in 10 of 14, some of them measured on thicker crystals, and two hosts' ionisation energies missed by 3% on average. Before doubtful measurements were set aside those were 25 of 29, 10 of 15 and, for three hosts, 6%. No formation energy was checked against a measurement. In r²SCAN+rVV10, and mostly in Mo and W dichalcogenides, a cell about twice as large moved formation energies and levels by 0.02 eV on average (under 1% of the mean energy or gap), though a shallow carrier's can move by 0.2. In that functional VASP repeated 49 formation energies to 0.02 eV on average (0.7% of their mean size), and 99 levels to under 0.01 eV (0.3% of the gap). In 59 cases from across this kind, a search with three times the starts found an HSE06 state that was over 0.1 eV lower (4% of a typical gap) at 10 of 195 charges, by up to 0.85 eV, though at none in a Mo or W dichalcogenide.", "definitions": "A defect counts as named while its guests stay near their sites and no other atom leaves its own by most of a bond. Other defects of the same atoms, such as swaps, weren't searched in full. Charge transition levels are thermodynamic, between the lowest shapes and spins found at each charge, and include the weakly screened energy of charging a sheet in vacuum. Of the band gaps, only the screened hybrid's and G₀W₀'s have that energy too, so a level just beyond another method's edge (a negative depth) can be inside a free sheet's gap. The screened hybrid's depths can be a few tenths of an eV too large, as its gap is mostly wider than G₀W₀'s and lacks spin–orbit coupling. A substrate or a dielectric would narrow the gap, and make donors and acceptors shallower. A carrier spreads over the cell if its mean weight on the outer half of the atoms is over 60% of that on all. A charge that is only such a carrier isn't counted, and a method that doesn't hold a charge has no value for its levels. A defect that is positive at mid-gap acts as a donor, and one that is negative as an acceptor, while a neutral one may still be a deep trap. There two charges are given where a level lies within 0.1 eV, and a neutral defect's spread carrier counts as given up. The screening length is 2π times the in-plane polarisability. One-electron levels are Kohn–Sham eigenvalues above that method's valence band, aligned by the far atoms with no charge correction. They're among the ten bands on either side of the last filled one, less those that spread over the cell. Without spin or spin–orbit coupling each holds two electrons. HSE06's solid reservoirs have r²SCAN+rVV10's cells, which are scaled to its own minimum unless they hold layers, chains or molecules. In a limit that is rich in one of the host's elements, the monolayer sets the other's, and no further compound is considered. A method in which the monolayer is unstable against its elements has no such limits. Heights count from the bent sheet, and nearest atoms are in Å from the defect's middle, with z along the normal. Moments are Hirshfeld's. A small v is a vacancy.", "notes": ["H_Se(-1) is counted, in r²SCAN+rVV10 and the runs that start from it, with a net spin of 0 μB and another shape. There: One H lies 0.76 Å inwards and 0.39 Å sideways from a site of Se, with 3 W at 1.82, 2.20 and 2.23 Å. Of the host's atoms, these have drawn together: W–W from 3.30 to 2.89 Å.", "H_Se(-1) has another spin within 0.05 eV in HSE06, so its spin is undecided.", "At the charge +2, r²SCAN+rVV10 didn't hold a further hole at the defect.", "In r²SCAN+rVV10 the level to the charge -2 lies well inside the conduction band, and isn't listed."], "host_values": {"lattice_constants_Å": {"HSE06": [3.287], "r²SCAN+rVV10": [3.299], "rev-vdW-DF2": [3.304]}, "bonds_in_HSE06_Å": {"W–Se": [2.52]}, "band_gap_eV": {"HSE06": 2.08, "screened hybrid": 2.58, "r²SCAN+rVV10": 1.7, "rev-vdW-DF2": 1.6, "r²SCAN+rVV10 with spin–orbit coupling": 1.41, "G₀W₀ from r²SCAN, on HSE06's structure": 2.35}, "valence_band_from_the_vacuum_eV": {"HSE06": -5.47, "screened hybrid": -5.77, "r²SCAN+rVV10": -5.34, "rev-vdW-DF2": -5.31, "r²SCAN+rVV10 with spin–orbit coupling": -5.09}, "static_screening_length_in_r²SCAN+rVV10_Å": 44.1, "formation_energy_eV_per_formula_unit": {"HSE06": -1.94, "r²SCAN+rVV10": -1.62, "rev-vdW-DF2": -1.48}}, "formation_energy_when_neutral_eV": {"from H₂ gas and solid Se (P3_121)": {"HSE06": 2.64, "r²SCAN+rVV10": 2.62, "rev-vdW-DF2": 2.54}, "on the two limits": "They are lower bounds, since a guest's own compounds with the host's elements may form first, which can raise them by several eV.", "W-rich, with H from H₂ gas": {"HSE06": 1.66, "r²SCAN+rVV10": 1.81, "rev-vdW-DF2": 1.8}, "Se-rich, with H from H₂ gas": {"HSE06": 2.64, "r²SCAN+rVV10": 2.62, "rev-vdW-DF2": 2.54}}, "charge_with_the_Fermi_level_at_mid_gap": {"HSE06": "0", "screened hybrid": "0", "r²SCAN+rVV10": "0", "rev-vdW-DF2": "0"}, "charges_stable_within_the_gap": {"HSE06": [1, 0, -1], "screened hybrid": [1, 0, -1]}, "charge_transition_levels": [{"transition": "(+1/0)", "from_the_vacuum_eV": {"HSE06": -4.95, "screened hybrid": -4.96, "r²SCAN+rVV10": -4.96, "rev-vdW-DF2": -4.94, "r²SCAN+rVV10 with spin–orbit coupling": -4.93}, "above_the_valence_band_eV": {"HSE06": 0.53, "screened hybrid": 0.81, "r²SCAN+rVV10": 0.38, "rev-vdW-DF2": 0.37, "r²SCAN+rVV10 with spin–orbit coupling": 0.16}, "below_the_conduction_band_eV": {"HSE06": 1.55, "screened hybrid": 1.77, "r²SCAN+rVV10": 1.32, "rev-vdW-DF2": 1.23, "r²SCAN+rVV10 with spin–orbit coupling": 1.25}}, {"transition": "(0/-1)", "caution": "Some of these results are doubtful; see the notes after them.", "from_the_vacuum_eV": {"HSE06": -3.9, "screened hybrid": -3.93, "r²SCAN+rVV10": -3.96, "rev-vdW-DF2": -4.09, "r²SCAN+rVV10 with spin–orbit coupling": -3.95}, "above_the_valence_band_eV": {"HSE06": 1.58, "screened hybrid": 1.84, "r²SCAN+rVV10": 1.38, "rev-vdW-DF2": 1.23, "r²SCAN+rVV10 with spin–orbit coupling": 1.14}, "below_the_conduction_band_eV": {"HSE06": 0.5, "screened hybrid": 0.74, "r²SCAN+rVV10": 0.32, "rev-vdW-DF2": 0.37, "r²SCAN+rVV10 with spin–orbit coupling": 0.27}, "notes_on_the_results": {"caution": ["At the charge -1, r²SCAN+rVV10 has another shape or spin than HSE06, and rev-vdW-DF2 starts from that."]}}], "agreement_of_the_methods": "HSE06, r²SCAN+rVV10 and rev-vdW-DF2 agree on the sign of the formation energy from the elements, and span 0.10 eV, or 4% of the largest. HSE06, screened hybrid, r²SCAN+rVV10 and rev-vdW-DF2 agree on its charge at mid-gap. From the vacuum, the 4 functionals' (+1/0) levels span 0.02 eV, or 1% of HSE06's gap. From the vacuum, the 4 functionals' (0/-1) levels span 0.19 eV, or 9% of HSE06's gap.", "states": [{"charge": 1, "method": "HSE06", "net_spin_μB": 0, "structure": "One H lies 0.77 Å inwards from a site of Se, with 3 W at 2.04 Å.", "Bader_charges_e": ["H -0.45"], "one_electron_levels_in_the_gap_eV": {"HSE06": ["1.24 (×2): empty, 61% on W, 29% on Se, 10% on H"], "r²SCAN+rVV10 with spin–orbit coupling": ["0.56 (×2): empty", "0.68 (×2): empty"]}, "charge_correction_eV": 0.74, "nearest_atoms": ["H 0.00 0.00 0.83", "W 0.00 -1.81 -0.11", "W -1.57 0.91 -0.11", "W 1.57 0.91 -0.11", "Se 0.00 0.00 -1.85", "Se -1.60 2.76 1.60", "Se 1.60 2.76 1.60", "Se 1.59 -2.77 1.60", "Se 3.19 0.00 1.60", "Se -3.19 0.00 1.60", "Se -1.59 -2.77 1.60", "W 0.00 3.75 -0.06", "W 3.24 -1.87 -0.06", "W -3.24 -1.87 -0.06"]}, {"charge": 0, "method": "HSE06", "net_spin_μB": 1, "structure": "One H lies 0.68 Å inwards and 0.44 Å sideways from a site of Se, with 2 W at 1.90 Å. From it, that site's other neighbours are 1 W at 2.60 Å.", "largest_moments_μB": ["W 0.70", "W 0.05"], "Bader_charges_e": ["H -0.42"], "one_electron_levels_in_the_gap_eV": {"HSE06": ["0.38: up, filled, 63% on W, 30% on Se, 7% on H", "1.60: up, empty, 63% on W, 27% on Se, 10% on H", "1.67: down, empty, 63% on W, 27% on Se, 10% on H", "1.74: down, empty, 61% on W, 32% on Se, 7% on H"], "r²SCAN+rVV10 with spin–orbit coupling": ["0.27: filled", "0.97 (×2): empty", "1.12: empty"]}, "nearest_atoms": ["H 0.00 0.00 0.91", "W 1.53 0.52 -0.09", "W -1.53 0.52 -0.09", "W 0.00 -2.36 -0.19", "Se 0.00 -0.46 -1.83", "Se 1.59 2.36 1.62", "Se -1.59 2.36 1.62", "Se 3.16 -0.44 1.59", "Se -3.17 -0.44 1.59", "Se -1.58 -3.23 1.58", "Se 1.58 -3.23 1.58", "W 0.00 3.34 -0.06"]}, {"charge": -1, "method": "HSE06", "net_spin_μB": 2, "structure": "One H lies 0.84 Å inwards from a site of Se, with 3 W at 2.04 (×2) and 2.06 Å.", "largest_moments_μB": ["W 0.60", "W 0.59", "W 0.58", "W -0.06", "W -0.06", "W -0.06"], "Bader_charges_e": ["H -0.41"], "one_electron_levels_in_the_gap_eV": {"HSE06": ["0.86 (×2): up, filled, 62% on W, 28% on Se, 10% on H"], "r²SCAN+rVV10 with spin–orbit coupling": ["0.59 (×2): filled"]}, "charge_correction_eV": 0.75, "nearest_atoms": ["H 0.00 0.00 0.73", "W 1.58 0.92 -0.15", "W -0.02 -1.83 -0.15", "W -1.61 0.93 -0.15", "Se -0.01 0.00 -1.88", "Se 3.17 0.01 1.59", "Se 1.57 -2.76 1.59", "Se -3.20 0.01 1.58", "Se -1.61 2.76 1.59", "Se 1.58 2.76 1.59", "Se -1.61 -2.76 1.59", "W 3.25 -1.88 -0.07", "W -0.02 3.78 -0.07", "W -3.28 -1.88 -0.07"], "next_states_found": [{"higher_by_eV": {"HSE06": 0.04}, "net_spin_μB": 0, "structure": "One H lies 0.76 Å inwards and 0.39 Å sideways from a site of Se, with 3 W at 1.81, 2.21 and 2.24 Å. Of the host's atoms, these have drawn together: W–W from 3.29 to 2.89 Å."}]}], "lowest_neutral_shapes_of_the_search": [{"method": "r²SCAN+rVV10, roughly, in the small cell", "above_the_lowest_eV": 0.0, "net_spin_μB": 1, "structure": "One H lies 0.68 Å inwards and 0.42 Å sideways from a site of Se, with 2 W at 1.90 Å. From it, that site's other neighbours are 1 W at 2.58 Å."}, {"method": "r²SCAN+rVV10, roughly, in the small cell", "above_the_lowest_eV": 0.01, "net_spin_μB": 1, "structure": "One H lies 0.79 Å inwards from a site of Se, with 3 W at 2.00 (×2) and 2.11 Å."}], "run_times": ["r²SCAN+rVV10 single point in our DFT code (48 atoms): 18 s on 4 vCPUs (AMD EPYC).", "r²SCAN+rVV10 rough relaxations of the search, up to eight in turn, in our DFT code, 20 runs (48 atoms): 51 to 2,014 s each on 4 vCPUs (AMD EPYC, Intel Xeon).", "relaxations with a learned potential, and not DFT (48 atoms): 12 s on one shared H100.", "relaxations with the learned potential PET-MAD, and not DFT (48 atoms): 66 s on 16 vCPUs (Intel Xeon).", "r²SCAN+rVV10 single point in our DFT code, 5 runs (108 atoms): 47 to 139 s each on 16 vCPUs (AMD EPYC).", "r²SCAN+rVV10 relaxation in our DFT code, 10 runs (108 atoms): 80 to 467 s each on 16 vCPUs (AMD EPYC, Intel Xeon).", "HSE06 single point in our DFT code (108 atoms): 17 s on one H200.", "HSE06 relaxation in our DFT code, 9 runs (108 atoms): 15 to 71 s each on one H200.", "HSE06 search for a lower electronic state in our DFT code, 2 runs (108 atoms): 52 to 74 s each on one H200.", "r²SCAN+rVV10 search for a lower electronic state in our DFT code, 5 runs (108 atoms): 332 to 705 s each on 16 vCPUs (AMD EPYC).", "screened hybrid single point in our DFT code (108 atoms): 36 s on one H200.", "screened hybrid single point with a search for a lower electronic state in our DFT code, 2 runs (108 atoms): 65 to 139 s each on one H100.", "rev-vdW-DF2 single point in our DFT code (108 atoms): 42 s on 16 vCPUs (AMD EPYC).", "rev-vdW-DF2 relaxation with a search for a lower electronic state in our DFT code, 3 runs (108 atoms): 95 to 262 s each on 16 vCPUs (AMD EPYC).", "r²SCAN+rVV10 spin–orbit single point in our DFT code (108 atoms): 15 s on one H200.", "r²SCAN+rVV10 spin–orbit single point with a search for a lower electronic state in our DFT code (108 atoms): 21 s on one H200.", "HSE06 search for a lower electronic state in our DFT code (108 atoms): 56 s on one H100.", "r²SCAN+rVV10 spin–orbit single point with a search for a lower electronic state in our DFT code, 2 runs (108 atoms): 31 to 53 s each on one H100.", "HSE06 search for a lower electronic state in our DFT code (108 atoms): 2,450 s on 32 vCPUs (AMD EPYC).", "screened hybrid single point with a search for a lower electronic state in our DFT code (108 atoms): 130 s on one H200."]}